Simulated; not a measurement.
{"compound": "Sc(C5Me5)2(allyl)", "formula": "C23H35Sc", "g_per_mol": 356.5, "ligands_with_charges_guessed_from_their_bond_lengths": {"C5Me5": "Cc1c(C)c(C)[c-](C)c1C, bound by 5 C in the start", "allyl": "C=C[CH2-], bound by 3 C in the start"}, "crystal": "This packing is hypothetical. The start is the measured structure of Lu(C5Me5)2(allyl) (at 163 K, Evans et al., 2005, doi:10.1021/om049286x; COD 1100826), with its Lu replaced by Sc. A real crystal of the compound, if there is one, may pack or join in another way, which would probably make it less volatile. As it's used here, it's in I-4 and is made of molecules, with 4 C23H35Sc in a primitive cell.", "method": "Plane-wave PAW DFT in VASP 6.6.1, at 520 eV, without spin–orbit coupling. rev-vdW-DF2 relaxed the crystal, with its cell and in its starting symmetry unless a mode at Γ proved clearly unstable, and the free molecule. r²SCAN-D4, r²SCAN+rVV10 and, in all but the dearest crystals, PBE0-D4 are single points on those structures. The compound is taken to stay this crystal and to evaporate whole: melting, other crystal forms, the loss of a ligand and decomposition weren't calculated, so a value doesn't show that it can be sublimed. Each molecule is in a cube that keeps it over 9 Å from its images, with a dipole correction. The crystal's k-mesh is 2×1×1 for its energies, in a primitive cell of 8.4×16.2×16.2 Å, and repeats over at least 10.5 Å for its relaxation. PBE0's exact exchange is cut off at 7 Å in both phases. No larger or smaller molecule was tried in the vapour. Its vibrations weren't calculated, so it has no vapour pressure, and the crystal's stability is untested.", "known_errors": ["In a check against measurements, rev-vdW-DF2 met our marks for enthalpies and temperatures, but missed our mark for changes between like compounds. They're mostly halides, carbonyls, cyclopentadienyls and β-diketonates, with no amide or alkoxide. Some vibrations, single points and gases' shapes were redone after its first scores.", "On 69 measured crystals the enthalpy's mean error was 13% in rev-vdW-DF2, 13% in r²SCAN-D4, 19% in r²SCAN+rVV10 and 11% in PBE0-D4, with biases of +8%, +3%, +17% and +3%. Part of that is the measurements', as two of one compound differ by 13% on average, in the 39 that have several. In rev-vdW-DF2 the change between 92 like pairs was off by 14 kJ/mol (81% of its mean size), with the right sign in 40 of the 53 changes of 10 kJ/mol or more.", "On 29, the kelvins at which a measured pressure is reached were off by 8%, 12%, 8% and 12%, in that order of methods, and the pressures by a mean 1.0, 1.6, 1.0 and 1.7 powers of ten. For the 16 metal-organics, hypothetical packings included, log10 of the calculated pressure over the measured one averaged +1.2, +1.9, +0.1 and +2.4, and 9 M(acac)3's entropies of sublimation were 12 to 20% too high, which r²SCAN+rVV10's high enthalpies offset.", "Hypothetical packings were off by 24% in 25 enthalpies and 15% in 6 temperatures, in rev-vdW-DF2. The worst temperature, ZrBr4's, was off by -44%.", "A second DFT program, our DFT code, repeated 44 early crystals' static energies on the same structures. It differed by a mean 1.5% in r²SCAN+rVV10, but was always lower in rev-vdW-DF2: by 4 to 7% for compounds with carbon, and by up to 18% for halides.", "In small crystals, 680 eV (six tested) or finer grids (five) moved the static energies by 0.6% at most. Another 3 Å on the least vacuum and the mesh's least repeat (eleven) moved them by up to 0.3%, or 2% in SbI3. A larger cell for the vibrations moved six crystals' entropies by up to 1.6%, and their lowest optical modes by up to 7%, but in 39 whose first cell had forces of over 0.04 eV/Å it moved the entropy by up to 6%, and in 17 of those a low mode by 10 to 58%. ", "For a random 30 early molecules of over 35 atoms, a longer search of the gas's shapes, from another seed, gained at most 0.6 kJ/mol (0.3% of the static energy). "], "spin": {"net_unpaired_electrons": "0", "about": "No other spin of the crystal's own molecule was calculated."}, "sublimation": [{"change": "Sc(C5Me5)2(allyl), crystal → Sc(C5Me5)2(allyl), gas", "static_energy_kJ_per_mol": {"rev-vdW-DF2": 128.2, "r²SCAN-D4": 113.6, "r²SCAN+rVV10": 133.9, "PBE0-D4": 105.1, "range": "28.8 kJ/mol, 24% of their mean size"}, "enthalpy_at_298_K_kJ_per_mol_guessed_as_2RT_less": {"rev-vdW-DF2": 123.3, "r²SCAN-D4": 108.7, "r²SCAN+rVV10": 128.9, "PBE0-D4": 100.1, "range": "28.8 kJ/mol, 25% of their mean size"}}], "parts_of_the_first_static_energy_kJ_per_mol": {"parting_the_rigid_molecules_in_rev-vdW-DF2": 132.3, "their_relaxing_in_the_gas_in_rev-vdW-DF2": -4.1, "the_D4_term_of_r²SCAN-D4": 76.8, "the_D4_term_of_PBE0-D4": 121.3}, "in_rev-vdW-DF2": {"mean_bonds_Å": {"relaxed_crystal": {"Sc–C": 2.518}, "gas": {"Sc–C": 2.518}}, "crystal": {"density_g_per_cm3": 1.16, "short_contacts_between_molecules_Å": {"C···H": 2.54, "C···C": 3.33, "H···H": 2.28}, "space_group": "I-4", "hall_symbol": "I -4", "cell_Å_and_degrees": [22.07, 22.07, 8.382, 90.0, 90.0, 90.0], "fractional_sites": "Sc 0.4455 0.7566 0.4337; C 0.3432 0.8083 0.1199; C 0.3031 0.8436 0.4835; C 0.4803 0.8389 0.0832; C 0.4167 0.8918 0.6595; C 0.5241 0.9025 0.4058; C 0.3933 0.6484 0.1495; C 0.7917 0.2002 0.8820; C 0.5016 0.6035 0.3587; C 0.3496 0.7066 0.7369; C 0.4740 0.6393 0.7259; C 0.5522 0.7456 0.3412; C 0.5309 0.7741 0.6243; C 0.5522 0.7350 0.5057; C 0.3837 0.8255 0.2562; C 0.3660 0.8407 0.4156; C 0.4459 0.8419 0.2373; C 0.4174 0.8660 0.4941; C 0.4661 0.8686 0.3827; C 0.4002 0.6605 0.3250; C 0.3558 0.6865 0.4284; C 0.4504 0.6414 0.4199; C 0.3801 0.6861 0.5864; C 0.4380 0.6572 0.5816; H 0.2952 0.8126 0.1530; H 0.3506 0.7620 0.0746; H 0.3504 0.8392 0.0178; H 0.2691 0.8254 0.4008; H 0.2906 0.8912 0.5082; H 0.2986 0.8193 0.5979; H 0.5269 0.8560 0.0973; H 0.4581 0.8667 0.9906; H 0.4833 0.7924 0.0345; H 0.4620 0.8921 0.7142; H 0.3863 0.8661 0.7392; H 0.4001 0.9392 0.6594; H 0.5228 0.9460 0.3407; H 0.5644 0.8783 0.3611; H 0.5319 0.9137 0.5322; H 0.3469 0.6584 0.1086; H 0.4247 0.6752 0.0751; H 0.4023 0.6003 0.1213; H 0.2886 0.7230 0.2658; H 0.7654 0.1578 0.8732; H 0.7688 0.2288 0.9703; H 0.5133 0.6154 0.2347; H 0.4890 0.5549 0.3586; H 0.5431 0.6074 0.4307; H 0.3079 0.7322 0.7125; H 0.3793 0.7357 0.8101; H 0.3369 0.6675 0.8124; H 0.5199 0.6240 0.6943; H 0.4517 0.6015 0.7896; H 0.4784 0.6767 0.8124; H 0.5663 0.7091 0.2611; H 0.5568 0.7914 0.2939; H 0.5299 0.7584 0.7480; H 0.5331 0.8231 0.6087; H 0.5606 0.6881 0.5426"}, "gas": {"Sc(C5Me5)2(allyl)": {"search": "The learned potential OrbMol-v2 relaxed 32 shaken starts, with any groups turned, and no other isomer tried. DFT relaxed the shape that it has in the crystal's start, and the potential's lowest. They ended within 0.3 kJ/mol.", "ligand_atoms_at_bonding_distance": "Sc has 13 C", "dipole_D": 1.53, "structure_Å": "Sc 0.272 0.159 -0.188; C -0.569 -2.112 -2.800; C 2.545 -2.107 -1.993; C -2.215 -2.536 -0.199; C 2.712 -2.111 1.189; C -0.159 -2.448 2.322; C -0.074 1.194 3.193; C -2.754 -0.008 1.952; C 0.917 3.446 1.267; C -3.031 1.101 -1.052; C -0.931 3.384 -1.383; C 2.599 1.004 -0.291; C 1.191 0.974 -2.359; C 1.910 1.612 -1.345; C 0.001 -2.034 -1.415; C 1.381 -1.989 -1.055; C -0.767 -2.143 -0.219; C 1.461 -2.012 0.368; C 0.138 -2.120 0.888; C -0.588 1.411 1.799; C -1.735 0.802 1.209; C -0.109 2.416 0.904; C -1.912 1.370 -0.089; C -0.925 2.389 -0.263; H 0.097 -1.666 -3.553; H -1.539 -1.593 -2.872; H -0.747 -3.161 -3.101; H 3.306 -1.319 -1.860; H 2.224 -2.078 -3.044; H 3.059 -3.073 -1.842; H -2.623 -2.563 0.819; H -2.334 -3.549 -0.624; H -2.852 -1.868 -0.800; H 2.877 -3.150 1.529; H 2.670 -1.483 2.095; H 3.605 -1.812 0.621; H -1.238 -2.476 2.526; H 0.299 -1.737 3.028; H 0.243 -3.446 2.576; H -0.532 0.313 3.663; H 1.021 1.055 3.219; H -0.296 2.062 3.840; H -2.306 -0.713 2.665; H -3.399 0.671 2.538; H -3.412 -0.574 1.282; H 1.719 3.026 1.892; H 0.450 4.263 1.846; H 1.386 3.909 0.386; H -3.616 0.217 -0.762; H -2.667 0.937 -2.081; H -3.733 1.953 -1.099; H 0.050 3.858 -1.538; H -1.648 4.198 -1.171; H -1.236 2.928 -2.338; H 3.035 1.634 0.486; H 3.065 0.028 -0.417; H 0.610 1.582 -3.054; H 1.494 -0.004 -2.729; H 1.723 2.684 -1.234"}}}, "run_times": ["r²SCAN single point on a molecule, to choose its spin, in VASP (59 atoms): 155 s on 16 vCPUs (Intel Xeon).", "rev-vdW-DF2 relaxation of a crystal and its cell in VASP (236 atoms): 3,220 s on 32 vCPUs (AMD EPYC).", "single points on a crystal, up to r²SCAN+rVV10, in VASP (236 atoms): 658 s on 32 vCPUs (Intel Xeon).", "single points on a crystal, up to PBE0, in VASP (236 atoms): 2,166 s on 32 vCPUs (AMD EPYC).", "rev-vdW-DF2 single point on a molecule in its crystal's shape, in VASP (59 atoms): 163 s on 16 vCPUs (AMD EPYC).", "a search of a molecule's shapes, with the learned potential OrbMol-v2 (59 atoms): 199 s on 8 vCPUs (Intel Xeon).", "rev-vdW-DF2 relaxation of a molecule in VASP, 2 runs (59 atoms): 1,822 to 2,173 s each on 16 vCPUs (AMD EPYC).", "single points on a molecule, up to r²SCAN+rVV10, in VASP (59 atoms): 531 s on 16 vCPUs (AMD EPYC).", "single points on a molecule, up to PBE0, in VASP (59 atoms): 320 s on 16 vCPUs (AMD EPYC)."]}